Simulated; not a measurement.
{"material": "Ta₂B on 3C-SiC(001)", "family": "contacts to silicon carbide", "design": {"semiconductor": "3C-SiC", "face": "(001)", "contact": "Ta2B"}, "name": "Ta₂B on 3C-SiC(001)", "semiconductor": "3C-SiC", "semiconductor_face": "(001)", "contact": "Ta2B", "contact_structure": "relaxed from COD 1511330", "contact_space_group": "I4/mcm", "spin": "none, so any magnetic order is left out", "terminating_element": null, "segregated_element": null, "method": "Periodic cells of alternating semiconductor and contact, each with two interfaces and its own orientation of the contact, which takes the strain. The learned potential PET-MAD chose each cell's endings and arrangement. Our DFT code then relaxed all but the semiconductor's middle in r²SCAN (PAW, 480 eV). A barrier joins r²SCAN's Fermi level to the bulk's HSE06 band edges through the electrostatic potential in that middle, with spin–orbit coupling in the valence edge. It and the interface energy are means of the cell's two interfaces. The interface energy is against the bulk semiconductor and the strained contact, whose strain energy is the learned potential's, at the chemical potentials given, which are in the middle of any range that is left free, and against the pure element for any added atoms. That with no reservoir has each cell at the potentials that favour it least, of those that the two crystals allow. A relaxation has settled once its forces are under 0.12 eV/Å and the next step promises under 0.03 eV, or once they are under 0.35 eV/Å and two steps have gained under 0.03 eV.", "check_against_measurements": {"summary": "This method failed its comparison with measurements on such contacts. Against 8 published barriers of cleanly laid or reacted contacts on bare 6H-SiC, it was 0.39 eV off (root mean square), and 0.18 eV too high on average. Seven more, on oxygen-covered 3C-SiC, were 0.71 eV too low. Over all 15, the difference between two contacts was 0.51 eV off, which is worse than the 0.41 eV of predicting none, and had the right sign in only 12 of 23 pairs that differ by 0.2 eV or more. Most compounds, and interface energies, are unchecked. The calculated gaps are 0.11 to 0.14 eV under the measured ones in Hara's thesis (Kyoto University). So these values are this method's, and aren't known to be a real contact's.", "properties": {}}, "notes": ["with one cell, the barrier is that of the arrangement found, and another search could give a different one", "every interface is clean and at 0 K; the search lets the outer 3 to 4 Å of each crystal mix, which for a reactive metal can take up most or all of the contact, as that may be only 11 Å thick", "the search is short and can miss the lowest arrangement, and the barriers have no image lowering or band bending", "the k-mesh is shifted to leave out the zone's centre, so states at a band's very edge aren't sampled; a negative barrier means that the Fermi level lies in the band, and its size is rough", "VASP supplied the band edges' small steps from the k-mesh to the true extrema, and the spin–orbit shift"], "electron_barrier_eV": 0.46, "hole_barrier_eV": 1.77, "hse06_band_gap_eV": 2.22, "interface_energy_J_per_m2": 2.36, "interface_energy_with_no_reservoir_J_per_m2": 2.49, "values_are": "means over the cells", "cells_without_a_result": 0, "barrier_standard_error_eV": 0.27, "barrier_standard_error_is": "from the 0.27 eV by which such a contact's cells usually scatter", "chemical_potentials_against_the_elements_eV": {"Si": -0.36, "C": -0.36, "Ta": -0.44, "B": -0.88}, "cells": [{"contact_face": "(211)", "contact_strains_percent": [4.2, 2.1], "area_angstrom2": 75.8, "formula": "C72B23Si73Ta48", "electron_barrier_eV": 0.46, "hole_barrier_eV": 1.77, "interface_energy_J_per_m2": 2.36, "k_mesh": [4, 4, 1], "largest_force_eV_per_angstrom": 0.118, "relaxation_settled": true, "thickest_mixed_layer_angstrom": 0.0, "contact_atoms": 71, "contact_atoms_over_3.6_angstrom_from_the_semiconductors": 45, "structure_from_the_learned_potential": {"lattice_angstrom": [[-6.157, 6.157, 0.0], [-3.079, -9.236, 0.0], [2.497, -0.133, 33.553]], "species": ["Ta", "Ta", "Ta", "Ta", "Ta", "Ta", "Ta", "B", "Ta", "B", "B", "Ta", "Ta", "B", "Ta", "Ta", "Ta", "Ta", "Ta", "Ta", "B", "B", "C", "C", "C", "C", "Si", "Si", "Si", "Si", "Si", "Si", "Si", "Si", "C", "C", "C", "C", "C", "C", "C", "C", "Si", "Si", "Si", "Si", "Si", "Si", "Si", "Si", "C", "C", "C", "C", "C", "C", "C", "C", "Si", "Si", "Si", "Si", "Si", "Si", "Si", "Si", "C", "C", "C", "C", "C", "C", "C", "C", "Si", "Si", "Si", "Si", "Si", "Si", "Si", "Si", "C", "C", "C", "C", "C", "C", "C", "C", "Si", "Si", "Si", "Si", "Si", "Si", "Si", "Si", "C", "C", "C", "C", "C", "C", "C", "C", "Si", "Si", "Si", "Si", "Si", "Si", "Si", "Si", "C", "C", "C", "C", "C", "C", "C", "C", "Si", "Si", "Si", "Si", "Si", "Si", "Si", "Si", "C", "C", "C", "C", "C", "C", "C", "C", "Si", "Si", "Si", "Si", "Si", "Si", "Si", "Si", "C", "C", "C", "C", "C", "C", "C", "C", "Si", "Si", "Si", "Si", "Si", "Si", "Si", "Si", "C", "C", "C", "C", "Si", "B", "Ta", "Ta", "Ta", "Ta", "Ta", "Ta", "Ta", "Ta", "B", "B", "B", "B", "Ta", "Ta", "Ta", "Ta", "Ta", "Ta", "Ta", "Ta", "B", "B", "B", "B", "Ta", "Ta", "Ta", "Ta", "Ta", "Ta", "Ta", "Ta", "B", "B", "B", "B", "Ta", "Ta", "Ta", "Ta", "Ta", "Ta", "Ta", "Ta", "B", "B", "B", "B"], "cartesian_positions_angstrom": [[-4.736, -5.236, -13.067], [-3.215, -0.59, -13.07], [-7.756, -4.068, -12.864], [-6.232, 0.589, -12.807], [-3.796, -8.241, -12.822], [-2.255, -3.636, -12.798], [-3.736, 2.18, -12.565], [-0.907, -1.643, -12.446], [-5.235, -2.476, -12.364], [-2.432, -6.261, -12.382], [-4.104, -4.103, -11.015], [-5.965, 2.974, -10.908], [-7.429, -1.555, -10.841], [-2.556, 0.662, -10.898], [-0.17, -0.366, -10.585], [-2.657, -1.909, -10.574], [-4.835, 0.002, -10.47], [-6.45, -4.638, -10.474], [-4.328, -6.623, -10.448], [-1.936, -5.019, -10.337], [-3.719, 2.149, -10.299], [-4.661, -2.954, -9.766], [-1.681, 0.079, -9.302], [-7.73, -3.08, -9.258], [-1.431, -3.172, -9.226], [-4.573, 3.024, -9.213], [-6.262, 0.002, -8.24], [-3.189, -0.005, -8.23], [-6.191, -3.063, -8.216], [-6.068, -6.161, -8.202], [-3.026, -6.178, -8.189], [-3.01, -3.044, -8.178], [-6.124, 3.058, -8.113], [-9.197, -3.065, -8.079], [-6.165, -1.535, -7.108], [-3.104, -4.604, -7.107], [-3.087, 1.531, -7.096], [-6.131, -4.6, -7.094], [-3.089, -1.527, -7.084], [-6.161, 1.519, -7.059], [-6.149, 4.614, -7.052], [-3.072, -7.686, -7.05], [-4.626, -1.533, -6.001], [-1.548, -4.616, -5.994], [-4.617, 1.529, -5.99], [-4.62, -4.605, -5.992], [-1.556, 1.544, -5.989], [-1.55, -1.535, -5.982], [-7.67, -4.62, -5.984], [-7.681, -1.537, -5.98], [-4.62, -3.069, -4.905], [-4.617, -0.003, -4.901], [-4.615, 3.075, -4.903], [-7.699, 0.003, -4.905], [-1.546, -3.079, -4.903], [-1.54, 0.005, -4.902], [-4.62, -6.15, -4.907], [-7.69, -3.078, -4.901], [-3.079, -6.157, -3.81], [-3.079, -3.079, -3.81], [-3.079, 0.0, -3.81], [-6.157, -3.079, -3.81], [-6.157, 0.0, -3.81], [-6.157, 3.079, -3.81], [0.0, 0.0, -3.81], [-6.157, -6.157, -3.81], [-3.079, -4.618, -2.721], [-3.079, -1.539, -2.721], [-3.079, 1.539, -2.721], [-6.157, -1.539, -2.721], [-6.157, 1.539, -2.721], [-6.157, 4.618, -2.721], [-3.079, -7.696, -2.721], [-6.157, -4.618, -2.721], [-7.696, -1.539, -1.633], [-1.539, -4.618, -1.633], [-1.539, -1.539, -1.633], [-4.618, -4.618, -1.633], [-4.618, -1.539, -1.633], [-4.618, 1.539, -1.633], [-7.696, -4.618, -1.633], [-1.539, 1.539, -1.633], [-7.696, 0.0, -0.544], [-1.539, -3.079, -0.544], [-1.539, 0.0, -0.544], [-4.618, -3.079, -0.544], [-4.618, 0.0, -0.544], [-4.618, 3.079, -0.544], [-7.696, -3.079, -0.544], [-4.618, -6.157, -0.544], [-6.157, -3.079, 0.544], [-6.157, 0.0, 0.544], [-6.157, 3.079, 0.544], [-3.079, -6.157, 0.544], [-3.079, -3.079, 0.544], [-3.079, 0.0, 0.544], [-6.157, -6.157, 0.544], [0.0, 0.0, 0.544], [-6.157, -1.539, 1.633], [-6.157, 1.539, 1.633], [-6.157, 4.618, 1.633], [-3.079, -4.618, 1.633], [-3.079, -1.539, 1.633], [-3.079, 1.539, 1.633], [-6.157, -4.618, 1.633], [-3.079, -7.696, 1.633], [-4.618, -4.618, 2.721], [-4.618, -1.539, 2.721], [-4.618, 1.539, 2.721], [-7.696, -1.539, 2.721], [-1.539, -4.618, 2.721], [-1.539, -1.539, 2.721], [-1.539, 1.539, 2.721], [-7.696, -4.618, 2.721], [-4.618, -3.079, 3.81], [-4.618, 0.0, 3.81], [-4.618, 3.079, 3.81], [-7.696, 0.0, 3.81], [-1.539, -3.079, 3.81], [-1.539, 0.0, 3.81], [-4.618, -6.157, 3.81], [-7.696, -3.079, 3.81], [-3.076, -6.159, 4.9], [-3.077, -3.091, 4.894], [-3.083, 0.003, 4.898], [-6.158, -3.081, 4.892], [-6.158, 0.001, 4.9], [-6.153, 3.08, 4.898], [0.003, -0.0, 4.893], [-3.081, 3.077, 4.899], [-3.09, -1.55, 5.969], [-6.172, -1.546, 5.987], [-6.153, -4.618, 5.987], [-6.137, 4.622, 5.988], [-3.084, -7.699, 5.989], [-6.158, 1.543, 5.999], [-3.086, 1.544, 6.007], [-3.066, -4.626, 6.008], [-1.542, -1.535, 7.03], [-4.63, -1.564, 7.053], [-4.621, -4.637, 7.072], [-7.714, -1.544, 7.082], [-7.672, -4.598, 7.092], [-1.533, 1.528, 7.086], [-4.634, 1.548, 7.097], [-7.673, 1.538, 7.108], [-4.623, -0.017, 8.141], [-1.552, -0.031, 8.134], [-1.542, -3.042, 8.149], [-4.655, -3.123, 8.161], [-4.596, 3.103, 8.195], [-7.699, -0.019, 8.195], [-4.595, -6.155, 8.188], [-7.71, -3.055, 8.207], [-3.111, -3.065, 9.191], [-3.086, -0.064, 9.208], [-6.161, 3.437, 9.212], [-6.141, -0.36, 9.225], [-3.027, 2.951, 9.278], [-6.179, -2.912, 9.299], [-0.045, -0.103, 9.305], [-3.069, -6.112, 9.347], [-3.291, -1.553, 10.327], [-2.906, -4.538, 10.356], [-2.926, 1.406, 10.35], [-5.984, 2.752, 10.874], [-5.296, 0.902, 11.16], [-6.689, -3.764, 11.291], [-3.862, -7.627, 11.481], [-5.423, -1.755, 11.589], [-2.214, -2.938, 11.636], [-7.791, 0.197, 11.683], [-5.975, 4.908, 11.682], [-3.805, 3.006, 11.718], [-2.89, -0.118, 12.014], [-4.425, -4.714, 12.031], [-7.719, -2.341, 12.132], [-6.297, 2.295, 12.395], [-3.28, -6.264, 13.523], [-1.725, -1.59, 13.579], [-6.6, -3.845, 13.665], [-5.034, 0.726, 13.725], [-3.439, -8.838, 13.944], [-1.934, -4.288, 14.011], [-4.07, -2.31, 13.998], [-2.536, 2.321, 14.016], [-7.09, -1.101, 14.262], [-5.56, 3.53, 14.312], [-4.282, -4.888, 14.428], [-2.728, -0.262, 14.453], [-5.924, -2.645, 15.778], [-4.391, 1.973, 15.793], [-3.098, -6.427, 15.939], [-1.559, -1.805, 15.957], [-6.724, 1.298, 16.283], [-8.271, -3.303, 16.259], [-6.132, -5.226, 16.202], [-4.577, -0.625, 16.225], [-3.59, -3.651, 16.551], [-2.056, 0.967, 16.54], [-6.929, -1.274, 16.677], [-5.393, 3.333, 16.694], [-2.415, -5.193, 18.062], [-0.893, -0.58, 18.054], [-5.766, -2.816, 18.178], [-4.214, 1.794, 18.188], [-3.229, -1.245, 18.548], [-4.759, -5.849, 18.491], [-8.784, -1.622, 18.456], [-7.255, 2.998, 18.478], [-6.246, -0.045, 18.793], [-7.813, -4.656, 18.757], [-3.418, -3.814, 18.974], [-1.893, 0.78, 18.939], [-5.074, -1.586, 20.304], [-3.549, 3.021, 20.24]]}, "structure_relaxed_in_r2scan": {"lattice_angstrom": [[-6.157, 6.157, 0.0], [-3.079, -9.236, 0.0], [2.534, 0.022, 33.51]], "species": ["Ta", "Ta", "Ta", "Ta", "Ta", "Ta", "Ta", "B", "Ta", "B", "B", "Ta", "Ta", "B", "Ta", "Ta", "Ta", "Ta", "Ta", "Ta", "B", "B", "C", "C", "C", "C", "Si", "Si", "Si", "Si", "Si", "Si", "Si", "Si", "C", "C", "C", "C", "C", "C", "C", "C", "Si", "Si", "Si", "Si", "Si", "Si", "Si", "Si", "C", "C", "C", "C", "C", "C", "C", "C", "Si", "Si", "Si", "Si", "Si", "Si", "Si", "Si", "C", "C", "C", "C", "C", "C", "C", "C", "Si", "Si", "Si", "Si", "Si", "Si", "Si", "Si", "C", "C", "C", "C", "C", "C", "C", "C", "Si", "Si", "Si", "Si", "Si", "Si", "Si", "Si", "C", "C", "C", "C", "C", "C", "C", "C", "Si", "Si", "Si", "Si", "Si", "Si", "Si", "Si", "C", "C", "C", "C", "C", "C", "C", "C", "Si", "Si", "Si", "Si", "Si", "Si", "Si", "Si", "C", "C", "C", "C", "C", "C", "C", "C", "Si", "Si", "Si", "Si", "Si", "Si", "Si", "Si", "C", "C", "C", "C", "C", "C", "C", "C", "Si", "Si", "Si", "Si", "Si", "Si", "Si", "Si", "C", "C", "C", "C", "Si", "B", "Ta", "Ta", "Ta", "Ta", "Ta", "Ta", "Ta", "Ta", "B", "B", "B", "B", "Ta", "Ta", "Ta", "Ta", "Ta", "Ta", "Ta", "Ta", "B", "B", "B", "B", "Ta", "Ta", "Ta", "Ta", "Ta", "Ta", "Ta", "Ta", "B", "B", "B", "B", "Ta", "Ta", "Ta", "Ta", "Ta", "Ta", "Ta", "Ta", "B", "B", "B", "B"], "cartesian_positions_angstrom": [[-4.71, -5.376, -13.069], [-3.173, -0.744, -13.078], [-7.726, -4.241, -12.836], [-6.2, 0.43, -12.803], [-3.695, -8.379, -12.823], [-2.218, -3.76, -12.789], [-3.628, 2.002, -12.44], [-0.872, -1.77, -12.429], [-5.175, -2.616, -12.374], [-2.391, -6.381, -12.366], [-4.054, -4.198, -10.972], [-5.957, 2.859, -10.889], [-7.325, -1.698, -10.858], [-2.315, 0.363, -10.989], [-0.079, -0.519, -10.552], [-2.63, -2.065, -10.584], [-4.797, -0.092, -10.477], [-6.415, -4.701, -10.45], [-4.308, -6.746, -10.407], [-1.865, -5.189, -10.346], [-3.782, 2.189, -10.225], [-4.749, -2.858, -9.831], [-1.683, 0.116, -9.361], [-7.719, -3.134, -9.223], [-1.426, -3.309, -9.221], [-4.593, 3.037, -9.166], [-6.272, 0.02, -8.236], [-3.197, 0.005, -8.245], [-6.154, -3.043, -8.228], [-6.068, -6.177, -8.177], [-2.977, -6.162, -8.171], [-3.032, -3.076, -8.206], [-6.137, 3.042, -8.099], [-9.214, -3.055, -8.084], [-6.166, -1.529, -7.1], [-3.111, -4.603, -7.085], [-3.081, 1.523, -7.077], [-6.125, -4.601, -7.087], [-3.084, -1.536, -7.098], [-6.149, 1.52, -7.04], [-6.166, 4.618, -7.065], [-3.07, -7.69, -7.048], [-4.623, -1.538, -6.006], [-1.544, -4.609, -5.99], [-4.613, 1.532, -5.979], [-4.622, -4.605, -5.982], [-1.554, 1.537, -5.985], [-1.558, -1.536, -5.989], [-7.674, -4.616, -5.993], [-7.675, -1.546, -5.977], [-4.621, -3.07, -4.896], [-4.613, -0.007, -4.899], [-4.616, 3.082, -4.9], [-7.702, 0.003, -4.905], [-1.545, -3.072, -4.897], [-1.538, 0.0, -4.899], [-4.617, -6.155, -4.9], [-7.693, -3.083, -4.895], [-3.079, -6.157, -3.81], [-3.079, -3.079, -3.81], [-3.079, 0.0, -3.81], [-6.157, -3.079, -3.81], [-6.157, 0.0, -3.81], [-6.157, 3.079, -3.81], [0.0, 0.0, -3.81], [-6.157, -6.157, -3.81], [-3.079, -4.618, -2.721], [-3.079, -1.539, -2.721], [-3.079, 1.539, -2.721], [-6.157, -1.539, -2.721], [-6.157, 1.539, -2.721], [-6.157, 4.618, -2.721], [-3.079, -7.696, -2.721], [-6.157, -4.618, -2.721], [-7.696, -1.539, -1.633], [-1.539, -4.618, -1.633], [-1.539, -1.539, -1.633], [-4.618, -4.618, -1.633], [-4.618, -1.539, -1.633], [-4.618, 1.539, -1.633], [-7.696, -4.618, -1.633], [-1.539, 1.539, -1.633], [-7.696, 0.0, -0.544], [-1.539, -3.079, -0.544], [-1.539, 0.0, -0.544], [-4.618, -3.079, -0.544], [-4.618, 0.0, -0.544], [-4.618, 3.079, -0.544], [-7.696, -3.079, -0.544], [-4.618, -6.157, -0.544], [-6.157, -3.079, 0.544], [-6.157, 0.0, 0.544], [-6.157, 3.079, 0.544], [-3.079, -6.157, 0.544], [-3.079, -3.079, 0.544], [-3.079, 0.0, 0.544], [-6.157, -6.157, 0.544], [0.0, 0.0, 0.544], [-6.157, -1.539, 1.633], [-6.157, 1.539, 1.633], [-6.157, 4.618, 1.633], [-3.079, -4.618, 1.633], [-3.079, -1.539, 1.633], [-3.079, 1.539, 1.633], [-6.157, -4.618, 1.633], [-3.079, -7.696, 1.633], [-4.618, -4.618, 2.721], [-4.618, -1.539, 2.721], [-4.618, 1.539, 2.721], [-7.696, -1.539, 2.721], [-1.539, -4.618, 2.721], [-1.539, -1.539, 2.721], [-1.539, 1.539, 2.721], [-7.696, -4.618, 2.721], [-4.618, -3.079, 3.81], [-4.618, 0.0, 3.81], [-4.618, 3.079, 3.81], [-7.696, 0.0, 3.81], [-1.539, -3.079, 3.81], [-1.539, 0.0, 3.81], [-4.618, -6.157, 3.81], [-7.696, -3.079, 3.81], [-3.076, -6.156, 4.905], [-3.076, -3.092, 4.897], [-3.083, 0.006, 4.9], [-6.158, -3.08, 4.894], [-6.16, -0.0, 4.902], [-6.154, 3.079, 4.901], [0.003, 0.002, 4.897], [-3.08, 3.078, 4.902], [-3.087, -1.55, 5.964], [-6.169, -1.545, 5.989], [-6.149, -4.614, 5.983], [-6.144, 4.624, 5.984], [-3.085, -7.696, 5.988], [-6.164, 1.541, 5.994], [-3.086, 1.545, 6.003], [-3.065, -4.622, 6.01], [-1.545, -1.534, 7.034], [-4.623, -1.564, 7.053], [-4.62, -4.634, 7.078], [-7.715, -1.54, 7.082], [-7.673, -4.599, 7.08], [-1.536, 1.534, 7.09], [-4.64, 1.552, 7.088], [-7.674, 1.542, 7.119], [-4.623, -0.014, 8.132], [-1.552, -0.03, 8.129], [-1.541, -3.034, 8.161], [-4.663, -3.115, 8.173], [-4.602, 3.1, 8.172], [-7.689, -0.015, 8.203], [-4.593, -6.151, 8.172], [-7.72, -3.056, 8.191], [-3.12, -3.067, 9.2], [-3.082, -0.053, 9.193], [-6.145, 3.453, 9.21], [-6.124, -0.373, 9.223], [-3.026, 2.982, 9.266], [-6.205, -2.93, 9.307], [-0.05, -0.107, 9.302], [-3.072, -6.115, 9.341], [-3.319, -1.53, 10.33], [-2.913, -4.536, 10.367], [-2.909, 1.414, 10.322], [-5.976, 2.732, 10.869], [-5.194, 0.957, 11.14], [-6.683, -3.688, 11.258], [-3.867, -7.606, 11.455], [-5.418, -1.687, 11.574], [-2.215, -2.874, 11.609], [-7.766, 0.256, 11.684], [-5.944, 4.909, 11.701], [-3.71, 3.02, 11.689], [-2.826, -0.109, 12.037], [-4.371, -4.707, 12.062], [-7.702, -2.275, 12.176], [-6.272, 2.347, 12.4], [-3.229, -6.268, 13.513], [-1.642, -1.585, 13.554], [-6.563, -3.821, 13.616], [-5.014, 0.747, 13.691], [-3.368, -8.818, 13.934], [-1.912, -4.289, 14.003], [-4.006, -2.282, 13.976], [-2.476, 2.358, 14.016], [-7.003, -1.09, 14.277], [-5.483, 3.559, 14.321], [-4.25, -4.847, 14.44], [-2.671, -0.214, 14.431], [-5.825, -2.67, 15.734], [-4.298, 1.958, 15.748], [-3.059, -6.408, 15.914], [-1.521, -1.782, 15.924], [-6.647, 1.339, 16.262], [-8.188, -3.276, 16.231], [-6.067, -5.223, 16.2], [-4.52, -0.608, 16.203], [-3.503, -3.648, 16.568], [-1.963, 0.962, 16.548], [-6.88, -1.216, 16.675], [-5.357, 3.393, 16.69], [-2.318, -5.225, 18.031], [-0.78, -0.603, 18.018], [-5.709, -2.787, 18.134], [-4.167, 1.819, 18.144], [-3.132, -1.213, 18.504], [-4.674, -5.837, 18.49], [-8.717, -1.617, 18.446], [-7.2, 2.998, 18.462], [-6.148, -0.04, 18.794], [-7.705, -4.664, 18.759], [-3.367, -3.772, 18.97], [-1.839, 0.838, 18.956], [-4.956, -1.622, 20.263], [-3.449, 3.004, 20.226]]}}], "notes_on_the_results": {"notes": ["the search could add or remove atoms at the chemical potentials given, as if from a reservoir, and the interface energy includes what that gained; had the two crystals been their only source, with pure elements left over, the same cells would give 2.49 J/m², or less if those elements reacted in turn"]}, "run_times": ["structure search with the learned potential PET-MAD, 3 runs (108 to 216 atoms): 663 to 1,135 s each on 16 vCPUs (AMD EPYC, Intel Xeon).", "r²SCAN relaxation in our DFT code (216 atoms): 299 s on 16 vCPUs (AMD EPYC).", "r²SCAN single point in our DFT code (216 atoms): 789 s on 16 vCPUs (AMD EPYC)."]}